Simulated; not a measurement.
{"formula": "Tl3GeTe3", "space_group": "P-1", "property": "effective masses", "method": {"name": "r²SCAN+rVV10 without spin–orbit coupling or phonons, as the bare bands' conductivity masses, averaged over each edge's carriers at 300 K", "program": "The DFT code and BoltzTraP2 26.3.1", "known_error": "In our tests against HSE06 with spin–orbit coupling, r²SCAN's mean masses were 8% off for the electrons of 12 semiconductors and 13% off for the holes of nine, which were mostly too light."}, "notes": ["A carrier's mass is the harmonic mean over directions.", "The distance to the next band is the least at one k-point, among the states within 0.1 eV of the edge.", "Spin–orbit coupling on its heavy atoms can change the masses markedly.", "Coordinates of k are in the reciprocal axes of the conventional cell.", "The remaining notes are on the crystal's structure and ground state.", "Without spin–orbit coupling, a narrow gap in r²SCAN+rVV10 of a compound of Sb, Te, Hg or Tl can be too wide as well as too narrow.", "With spin–orbit coupling a gap in r²SCAN+rVV10 is usually too narrow, so it needn't be nearer the real one than the gap without."], "caution": "The crystal's structure or ground state is in some doubt; see the notes after the results.", "values": {"electron_mass_mₑ": 0.42, "electron_masses_by_direction_mₑ": {"at 22° from [11−1]": 0.24, "at 17° from c": 0.54, "at 12° from [1−10]": 0.81}, "electron_density_of_states_mass_mₑ": 0.52, "effective_density_of_conduction_states_at_300_K_per_cm3": 9.4e+18, "conduction_bottom_at": "zone-boundary point k = (0, 0.5, −0.5)", "distance_to_the_next_conduction_band_eV": 0.14, "hole_mass_mₑ": 0.78, "hole_masses_by_direction_mₑ": {"at 18° from [1−1−1]": 0.37, "at 6° from [11−1]": 1.1, "at 14° from [101]": 4.6}, "hole_density_of_states_mass_mₑ": 1.6, "effective_density_of_valence_states_at_300_K_per_cm3": 5.1e+19, "valence_top_at": "near k = (0.14, 0.5, −0.36)", "distance_to_the_next_valence_band_eV": 0.17}, "structure": {"cell": {"a": 9.477, "b": 9.712, "c": 10.528, "alpha": 89.39, "beta": 83.5, "gamma": 79.01}, "sites": [["Tl", "2i", 0.01, 0.3824, 0.3579], ["Tl", "2i", 0.141, 0.2232, 0.9129], ["Tl", "2i", 0.1843, 0.7155, 0.2374], ["Tl", "2i", 0.3082, 0.8501, 0.8418], ["Tl", "2i", 0.4029, 0.0408, 0.3564], ["Tl", "2i", 0.4023, 0.4343, 0.6547], ["Ge", "2i", 0.0778, 0.9818, 0.5859], ["Ge", "2i", 0.4076, 0.4272, 0.0151], ["Te", "2i", 0.0825, 0.0712, 0.2115], ["Te", "2i", 0.1853, 0.208, 0.594], ["Te", "2i", 0.1841, 0.5627, 0.9163], ["Te", "2i", 0.2858, 0.7701, 0.524], ["Te", "2i", 0.3671, 0.3818, 0.2573], ["Te", "2i", 0.5034, 0.1957, 0.8909]], "relaxed_in": "r²SCAN+rVV10", "starting_structure": "a calculated one from the Materials Project"}, "ground_state": {"method": "r²SCAN+rVV10", "program": "dft", "energy_above_hull_meV_per_atom": 0, "magnetic_order": "none"}, "notes_on_the_results": {"notes": ["The remaining notes are on the crystal's structure and ground state.", "The ground state's band edges weren't searched for again with spin–orbit coupling, so its gap with that may be too wide."]}, "run_times": {"this_property": ["r²SCAN+rVV10 single point with band energies, 7 runs (28 atoms, 36 k-points): from 21 s (bands at 1 k-point) to 2.5 min (bands at 320 k-points) on 16 vCPUs (AMD EPYC), summing to 11 min.", "BoltzTraP2, band interpolation and Boltzmann transport (28 atoms, 8 bands, 770 irreducible k-points): 24 s on 4 vCPUs (AMD EPYC).", "Together these used 3.0 vCPU-hours."]}}